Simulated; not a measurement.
{"film": "amorphous In–Ga–Zn oxide (In:Ga:Zn = 5:1:3)", "defect": "one added H", "method": "Plane-wave PAW DFT in VASP 6.6.1, with the potentials In_d, Ga_d_GW, Zn, O and H, at 450 eV, in a periodic amorphous cell of about 72 metal atoms, made self-consistent at the one k-point (¼, ¼, ¼). Each run begins with a rough one in PBEsol, which in a charged cell gives a BRMIX warning, as it starts from neutral atoms. Every run is a single point at a structure that r²SCAN relaxed in our DFT code, in a cell that a learned potential had quenched. A defect's structure is a minimum from a search about one site. It needn't be the lowest there, nor its charge the stable one. The cell has one defect for about 100 O, and a uniform background cancels any charge. Its O are matched to the perfect film's by the least movement, which also names any vacant site, and a distance from the defect is from the nearest of that site and its H. r²SCAN and LAK are meta-GGAs, and HSE06 is a screened hybrid. A quadrupole coupling, as NMR sees it, is C_Q = eQV_zz/h, where V_zz is the largest principal value in size of the electric field gradient at the nucleus, with the atoms at rest and no spin. η is that tensor's asymmetry, from 0 to 1, and near 1 the sign of C_Q means little. Q is 2.85783 for ²H, −25.58 for ¹⁷O, 772 for ¹¹⁵In, 107 for ⁷¹Ga and 122 for ⁶⁷Zn, in mb (Pyykkö, Mol. Phys. 116, 1328, 2018), the last good to 8%. The cores are frozen, so their polarisation is left out. The atoms described are any H, any hydroxyl's O, the nearest metal to any H on metal and, where electrons are trapped, the nearby metal or pair of metals whose spheres gain most s electrons in r²SCAN. Beside an H, those must also match the metals that hold the electrons in our DFT code. If that leaves no O or no metal, the most changed one is added, which is that within 4 Å whose 1s level the defect moves most, up or down. In, Ga and Zn count as bonded to O within 2.65, 2.35 and 2.5 Å, and to H within 2.45, 2.2 and 2.25, and H to O within 1.3. Sites with no such form, which can be most of them, give no value. Two sites that lead to one form count once, and a quantity is over those that have it in all its methods.", "film's_making": "The film is modelled by 6 cubic, periodic and stoichiometric cells of 168 atoms, with no surface and no hydrogen of their own. A learned potential cooled each from a melt, at 10 K/ps from 1,900 to 700 K, at no pressure. 2 more of this film's cells were dropped for beginning to crystallise. r²SCAN relaxed the cells to zero pressure, though a cube keeps a shear stress of about 1 GPa, and aged them: it put a vacancy (neutral, and +2) or a proton at each O, or a hydride beside each metal atom, relaxed, undid that and relaxed again, and kept any form that was over 0.04 eV lower with no O–O or metal–metal bond. A wider search can still find lower ones. A sputtered or ALD film isn't made so, and its structure may differ.", "known_errors": "Against PySCF's r²SCAN with all electrons in 11 small molecules, the gradients at In, Ga and Zn were on average 10 to 12% too small with the usual potentials, and 2 to 4% with semicore ones, which free the next s and p shells. With either they were about 4% too small at O, and 3% too large at H. In four cells of amorphous InGaZnO₄, semicore potentials raised In's by 10%, Ga's by 9% and Zn's by 4%. No value here is corrected for that. In five defects' cells with the usual potentials, a cutoff of 600 eV or four k-points moved an element's in r²SCAN by under 1% on average. No larger cell was tried, and no second code has repeated a film.", "lab_check": "Against seven measured couplings of Zn, Ga and O in crystalline oxides and hydroxides, r²SCAN's median miss was 20%, which misses our bar of 15%, LAK's 20% and HSE06's 18%. r²SCAN's were 20 to 26% too small at three Ga, 43% at the one Zn, and up to 17% too large at three O. With semicore potentials, which we tried afterwards, its median miss was 18%. We found none at In or H, or in a film.", "summary_of": "Quadrupole couplings", "density_g/cm³": 6.31, "cells": 6, "the size of ²H's C_Q at a hydroxyl's H at charge +1, in MHz": {"values": 25, "how_many_of_those_are_of_a_form_that": {"lies over another that a wider search found at its site": 2, "leaves a lasting rearrangement of the film": 6, "relaxes to another structure in HSE06": 2}, "mean": {"r²SCAN": 0.22, "LAK": 0.218, "HSE06": 0.221}, "standard_deviation": {"r²SCAN": 0.047, "LAK": 0.049, "HSE06": 0.048}, "least": {"r²SCAN": 0.112, "LAK": 0.106, "HSE06": 0.111}, "most": {"r²SCAN": 0.301, "LAK": 0.302, "HSE06": 0.303}, "mean_by_the_atom's_neighbours,_or_for_a_hydroxyl's_H_by_its_O's": {"In2Zn (8 values)": {"r²SCAN": 0.241, "LAK": 0.24, "HSE06": 0.243}, "In3 (7 values)": {"r²SCAN": 0.204, "LAK": 0.202, "HSE06": 0.205}}}, "the size of ²H's C_Q at a hydroxyl's H at charge −1 (with two electrons trapped on metals), in MHz": {"values": 26, "how_many_of_those_are_of_a_form_that": {"is shallow in r²SCAN, and may ionise in a larger cell": 20, "lies over another that a wider search found at its site": 7, "is of a sort that in HSE06 is almost never as stable as charge +1, except in Ga-rich films with no In": 26, "leaves a lasting rearrangement of the film": 18, "relaxes to another structure in HSE06": 3}, "mean": {"r²SCAN": 0.21, "LAK": 0.208, "HSE06": 0.211}, "standard_deviation": {"r²SCAN": 0.061, "LAK": 0.063, "HSE06": 0.063}, "least": {"r²SCAN": 0.058, "LAK": 0.052, "HSE06": 0.056}, "most": {"r²SCAN": 0.299, "LAK": 0.3, "HSE06": 0.302}, "mean_by_the_atom's_neighbours,_or_for_a_hydroxyl's_H_by_its_O's": {"In2Zn (10 values)": {"r²SCAN": 0.212, "LAK": 0.21, "HSE06": 0.213}, "In3 (4 values)": {"r²SCAN": 0.227, "LAK": 0.226, "HSE06": 0.229}}}, "the size of ²H's C_Q at an H on metal at charge −1, in MHz": {"values": 24, "how_many_of_those_are_of_a_form_that": {"is of a sort that usually isn't the lowest at this charge": 24, "leaves a lasting rearrangement of the film": 6}, "mean": {"r²SCAN": 0.052, "LAK": 0.054, "HSE06": 0.053}, "standard_deviation": {"r²SCAN": 0.02, "LAK": 0.021, "HSE06": 0.021}, "least": {"r²SCAN": 0.022, "LAK": 0.023, "HSE06": 0.023}, "most": {"r²SCAN": 0.096, "LAK": 0.098, "HSE06": 0.099}, "mean_by_the_atom's_neighbours,_or_for_a_hydroxyl's_H_by_its_O's": {"In2 (8 values)": {"r²SCAN": 0.052, "LAK": 0.054, "HSE06": 0.053}, "InZn (8 values)": {"r²SCAN": 0.055, "LAK": 0.057, "HSE06": 0.057}}}, "the size of ¹¹⁵In's C_Q at a metal with a share of the trapped electrons at charge −1 (with two electrons trapped on metals), in MHz": {"values": 32, "how_many_of_those_are_of_a_form_that": {"is shallow in r²SCAN, and may ionise in a larger cell": 25, "lies over another that a wider search found at its site": 8, "is of a sort that in HSE06 is almost never as stable as charge +1, except in Ga-rich films with no In": 32, "leaves a lasting rearrangement of the film": 23, "relaxes to another structure in HSE06": 4}, "mean": {"r²SCAN": 233, "LAK": 243, "HSE06": 250}, "standard_deviation": {"r²SCAN": 83, "LAK": 84, "HSE06": 88}, "least": {"r²SCAN": 77, "LAK": 74, "HSE06": 77}, "most": {"r²SCAN": 422, "LAK": 433, "HSE06": 453}, "mean_by_the_atom's_neighbours,_or_for_a_hydroxyl's_H_by_its_O's": {"3 O (8 values)": {"r²SCAN": 314, "LAK": 323, "HSE06": 333}, "4 O (17 values)": {"r²SCAN": 209, "LAK": 219, "HSE06": 225}, "5 O (7 values)": {"r²SCAN": 202, "LAK": 210, "HSE06": 218}}}, "the size of ¹¹⁵In's C_Q at the most changed metal within 4 Å at charge +1, in MHz": {"values": 14, "how_many_of_those_are_of_a_form_that": {"lies over another that a wider search found at its site": 1, "leaves a lasting rearrangement of the film": 3, "relaxes to another structure in HSE06": 1}, "mean": {"r²SCAN": 222, "LAK": 220, "HSE06": 233}, "standard_deviation": {"r²SCAN": 78, "LAK": 77, "HSE06": 82}, "least": {"r²SCAN": 78, "LAK": 78, "HSE06": 81}, "most": {"r²SCAN": 360, "LAK": 355, "HSE06": 379}, "mean_by_the_atom's_neighbours,_or_for_a_hydroxyl's_H_by_its_O's": {"5 O (9 values)": {"r²SCAN": 263, "LAK": 259, "HSE06": 276}, "6 O (5 values)": {"r²SCAN": 150, "LAK": 148, "HSE06": 156}}}, "the size of ¹¹⁵In's C_Q at the nearest metal to an H on metal at charge −1, in MHz": {"values": 13, "how_many_of_those_are_of_a_form_that": {"is of a sort that usually isn't the lowest at this charge": 13, "leaves a lasting rearrangement of the film": 3}, "mean": {"r²SCAN": 219, "LAK": 219, "HSE06": 230}, "standard_deviation": {"r²SCAN": 83, "LAK": 83, "HSE06": 87}, "least": {"r²SCAN": 114, "LAK": 112, "HSE06": 121}, "most": {"r²SCAN": 358, "LAK": 358, "HSE06": 379}, "mean_by_the_atom's_neighbours,_or_for_a_hydroxyl's_H_by_its_O's": {"4 O and 1 H (3 values)": {"r²SCAN": 229, "LAK": 229, "HSE06": 238}, "5 O and 1 H (8 values)": {"r²SCAN": 217, "LAK": 217, "HSE06": 229}}}, "the size of ¹⁷O's C_Q at a hydroxyl's O at charge +1, in MHz": {"values": 25, "how_many_of_those_are_of_a_form_that": {"lies over another that a wider search found at its site": 2, "leaves a lasting rearrangement of the film": 6, "relaxes to another structure in HSE06": 2}, "mean": {"r²SCAN": 4.91, "LAK": 5.16, "HSE06": 4.93}, "standard_deviation": {"r²SCAN": 1.04, "LAK": 1.06, "HSE06": 1.04}, "least": {"r²SCAN": 3.52, "LAK": 3.51, "HSE06": 3.62}, "most": {"r²SCAN": 7.13, "LAK": 7.52, "HSE06": 7.22}, "mean_by_the_atom's_neighbours,_or_for_a_hydroxyl's_H_by_its_O's": {"In2Zn (8 values)": {"r²SCAN": 5.22, "LAK": 5.53, "HSE06": 5.22}, "In3 (7 values)": {"r²SCAN": 4.66, "LAK": 4.93, "HSE06": 4.66}}}, "the size of ¹⁷O's C_Q at a hydroxyl's O at charge −1 (with two electrons trapped on metals), in MHz": {"values": 26, "how_many_of_those_are_of_a_form_that": {"is shallow in r²SCAN, and may ionise in a larger cell": 20, "lies over another that a wider search found at its site": 7, "is of a sort that in HSE06 is almost never as stable as charge +1, except in Ga-rich films with no In": 26, "leaves a lasting rearrangement of the film": 18, "relaxes to another structure in HSE06": 3}, "mean": {"r²SCAN": 4.77, "LAK": 5.04, "HSE06": 4.81}, "standard_deviation": {"r²SCAN": 1.2, "LAK": 1.23, "HSE06": 1.2}, "least": {"r²SCAN": 1.8, "LAK": 1.85, "HSE06": 1.78}, "most": {"r²SCAN": 7.12, "LAK": 7.36, "HSE06": 7.15}, "mean_by_the_atom's_neighbours,_or_for_a_hydroxyl's_H_by_its_O's": {"In2Zn (10 values)": {"r²SCAN": 4.53, "LAK": 4.9, "HSE06": 4.57}, "In3 (4 values)": {"r²SCAN": 4.58, "LAK": 4.93, "HSE06": 4.57}}}, "the size of ¹⁷O's C_Q at the most changed O within 4 Å at charge −1, in MHz": {"values": 24, "how_many_of_those_are_of_a_form_that": {"is of a sort that usually isn't the lowest at this charge": 24, "leaves a lasting rearrangement of the film": 6}, "mean": {"r²SCAN": 3.25, "LAK": 3.04, "HSE06": 3.4}, "standard_deviation": {"r²SCAN": 1.47, "LAK": 1.38, "HSE06": 1.53}, "least": {"r²SCAN": 0.83, "LAK": 0.74, "HSE06": 0.91}, "most": {"r²SCAN": 5.75, "LAK": 5.37, "HSE06": 5.95}, "mean_by_the_atom's_neighbours,_or_for_a_hydroxyl's_H_by_its_O's": {"In2Zn (3 values)": {"r²SCAN": 4.67, "LAK": 4.36, "HSE06": 4.86}, "In2Zn2 (5 values)": {"r²SCAN": 2.25, "LAK": 2.06, "HSE06": 2.43}, "In3Zn (3 values)": {"r²SCAN": 2.2, "LAK": 2.05, "HSE06": 2.3}, "In4 (3 values)": {"r²SCAN": 2.4, "LAK": 2.22, "HSE06": 2.54}, "InGaZn2 (3 values)": {"r²SCAN": 2.34, "LAK": 2.25, "HSE06": 2.39}}}, "the size of ⁶⁷Zn's C_Q at a metal with a share of the trapped electrons at charge −1 (with two electrons trapped on metals), in MHz": {"values": 7, "how_many_of_those_are_of_a_form_that": {"is shallow in r²SCAN, and may ionise in a larger cell": 7, "is of a sort that in HSE06 is almost never as stable as charge +1, except in Ga-rich films with no In": 7, "leaves a lasting rearrangement of the film": 4, "lies over another that a wider search found at its site": 2}, "mean": {"r²SCAN": 17.8, "LAK": 18.4, "HSE06": 18.7}, "standard_deviation": {"r²SCAN": 5.3, "LAK": 5.3, "HSE06": 5.3}, "least": {"r²SCAN": 10.2, "LAK": 11.0, "HSE06": 11.2}, "most": {"r²SCAN": 22.8, "LAK": 23.4, "HSE06": 23.5}}, "the size of ⁶⁷Zn's C_Q at the most changed metal within 4 Å at charge +1, in MHz": {"values": 8, "how_many_of_those_are_of_a_form_that": {"leaves a lasting rearrangement of the film": 2, "relaxes to another structure in HSE06": 1, "lies over another that a wider search found at its site": 1}, "standard_deviation": {"r²SCAN": 10.9, "LAK": 11.0, "HSE06": 10.7}, "least": {"r²SCAN": 17.0, "LAK": 17.4, "HSE06": 17.4}}, "the size of ⁶⁷Zn's C_Q at the nearest metal to an H on metal at charge −1, in MHz": {"values": 11, "how_many_of_those_are_of_a_form_that": {"is of a sort that usually isn't the lowest at this charge": 11, "leaves a lasting rearrangement of the film": 3}, "mean": {"r²SCAN": 18.0, "LAK": 18.5, "HSE06": 18.5}, "standard_deviation": {"r²SCAN": 6.7, "LAK": 6.9, "HSE06": 6.8}, "least": {"r²SCAN": 8.2, "LAK": 8.5, "HSE06": 8.6}, "most": {"r²SCAN": 32.3, "LAK": 33.2, "HSE06": 33.4}, "mean_by_the_atom's_neighbours,_or_for_a_hydroxyl's_H_by_its_O's": {"3 O and 1 H (4 values)": {"r²SCAN": 16.1, "LAK": 16.4, "HSE06": 16.4}, "4 O and 1 H (7 values)": {"r²SCAN": 19.0, "LAK": 19.7, "HSE06": 19.7}}}}